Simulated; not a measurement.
{"formula": "C2H3KN8O2", "space_group": "P-1", "property": "spin–orbit splittings at the band edges", "method": {"name": "r²SCAN with spin–orbit coupling", "program": "dft", "known_error": "In our tests on 11 semiconductors with no atom heavier than tellurium, r²SCAN's split-off energies were typically 5% under the measured ones (in Carrier and Wei, arXiv:cond-mat/0403409), while its gaps are usually too narrow, and its spin splittings have had only one test against measurement (Sakano et al., arXiv:1205.3005)."}, "notes": ["The bands, and so the gap, were made self-consistent with spin–orbit coupling, with no atom moved.", "The crystal has an inversion, which with time reversal keeps every level twofold, so no band's spins are split.", "Coordinates of k are in the reciprocal axes of the conventional cell.", "The remaining notes are on the crystal's structure and ground state.", "The gap in r²SCAN+rVV10 is typically 20 to 30% too narrow, by our tests."], "caution": "The crystal's structure or ground state is in some doubt; see the notes after the results.", "structure": {"cell": {"a": 4.584, "b": 6.789, "c": 11.375, "alpha": 83.32, "beta": 86.68, "gamma": 74.77}, "sites": [["K", "2i", 0.0827, 0.2133, 0.1132], ["C", "2i", 0.411, 0.7886, 0.5309], ["C", "2i", 0.4933, 0.2531, 0.6771], ["O", "2i", 0.2426, 0.3794, 0.8863], ["O", "2i", 0.3624, 0.8191, 0.0261], ["N", "2i", 0.2197, 0.3715, 0.6593], ["N", "2i", 0.2294, 0.8797, 0.616], ["N", "2i", 0.3312, 0.3339, 0.4262], ["N", "2i", 0.3304, 0.8239, 0.4141], ["N", "2i", 0.3581, 0.3183, 0.3092], ["N", "2i", 0.364, 0.8109, 0.2178], ["N", "2i", 0.3823, 0.808, 0.7156], ["N", "2i", 0.4981, 0.2544, 0.8805], ["H", "2i", 0.0889, 0.4284, 0.7281], ["H", "2i", 0.1218, 0.9282, 0.3951], ["H", "2i", 0.1439, 0.4061, 0.5751]], "relaxed_in": "r²SCAN+rVV10", "starting_structure": "a measured one from the Crystallography Open Database"}, "values": {"r²SCAN_gap_without_the_coupling_eV": 2.83, "r²SCAN_gap_with_the_coupling_eV": 2.83, "valence_top_at": "zone-boundary point k = (0.5, 0, 0.5)", "conduction_bottom_at": "zone-boundary point k = (0.5, 0, 0.5)", "valence_spin_splitting_meV": 0, "valence_spin_splitting_coefficient_α_eV_Å": 0, "conduction_spin_splitting_meV": 0, "conduction_spin_splitting_coefficient_α_eV_Å": 0}, "ground_state": {"method": "r²SCAN+rVV10", "program": "dft", "energy_above_hull_meV_per_atom": 365, "magnetic_order": "none"}, "notes_on_the_results": {"notes": ["Without the coupling, neither edge is a threefold level that lies clear of the other bands, so no split-off energy is given.", "The remaining notes are on the crystal's structure and ground state.", "Its volume ends 5% smaller than in the measured structure from which it began."]}, "run_times": {"this_property": ["r²SCAN single point, 2 runs (32 atoms): 8 s (30 k-points) and 15 s (128 k-points) on 16 vCPUs (AMD EPYC).", "r²SCAN single point with band energies, 3 runs (32 atoms, 30 k-points): from 6 s (bands at 15 k-points) to 14 s (bands at 130 k-points) on 16 vCPUs (AMD EPYC), summing to 28 s.", "r²SCAN+SOC single point with band energies (32 atoms, 30 k-points, with a search for the band edges over many further k-points): 20 s on 16 vCPUs (AMD EPYC).", "Together these used 19 vCPU-minutes."]}}